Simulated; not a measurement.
{"formula": "La3RhGa3Si2", "space_group": "P-62m", "property": "Bader charges", "method": {"name": "r²SCAN, with Bader's analysis of the density", "program": "our DFT code", "known_error": "In our tests on over 100 crystals, our DFT code's and VASP's mean charges of an element differed by 0.01 e in the median, and by about 0.3 e at most, in perchlorates, where our DFT code's match a calculation with all the electrons."}, "notes": ["A Bader charge is not an oxidation state: in a salt it's usually smaller, and in an alloy it also counts how the atoms share the space.", "Our own script averages the atoms' charges, and gives any maximum of the density on a bond between two like atoms of a non-metal or metalloid to those atoms.", "Electrons between the atoms, as in an electride, count as an atom's unless the density has a maximum there."], "structure": {"cell": {"a": 7.213, "c": 4.385}, "sites": [["La", "3f", 0.4078, 0, 0], ["Rh", "1a", 0, 0, 0], ["Ga", "3g", 0.7746, 0, 0.5], ["Si", "2d", "1/3", "2/3", 0.5]], "relaxed_in": "r²SCAN", "starting_structure": "a calculated one from the Alexandria database"}, "values": {"mean_charges_e": {"La": 1.38, "Rh": -1.11, "Ga": -0.12, "Si": -1.32}, "mean_basin_volumes_Å3": {"La": 22.1, "Rh": 22.1, "Ga": 19.1, "Si": 25.8}}, "ground_state": {"method": "r²SCAN", "program": "our DFT code", "energy_above_hull_meV_per_atom": 158, "magnetic_order": "none"}, "run_times": {"this_property": ["Our DFT code, r²SCAN single point with Bader charges (9 atoms, 539 k-points): 41 s on 4 vCPUs (Intel Xeon)."]}}